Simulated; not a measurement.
{"material": "amorphous SiO₂/largely crystalline HfO₂ with an oxide layer of 50% In and 50% Ti", "family": "dipole layers between amorphous silica and largely crystalline hafnia", "design": {"dopant": "In", "codopant": "Ti", "share": 50}, "added_cations_1e14_per_cm2": {"In": 3.63, "Ti": 3.63}, "method": "Learned potentials made this structure. NEP89 quenched the two films, and PET-MAD relaxed them, and then, with every mass set to 25 u, melted the middle of the stack at 5000 K, held it at 3200 K for 4.5 ps, cooled it to 1400 K in 9 ps and then to 100 K, and relaxed it. r²SCAN at 500 eV (PAW, Γ point, dipole correction) then relaxed it for up to 12 steps, towards 0.12 eV/Å. Atoms tagged 0 stayed where the potentials put them, and those tagged 2 moved as one body. The undoped stacks' and crystalline oxides' values were calculated beforehand in the DFT code, with the same PAW files. A threshold shift is the vacuum step of a blank, which is the same stack with a layer of HfO₂, less this stack's.", "check_against_measurements": "This method missed its check: for six elements, differences between mean shifts were 0.32 V off, where 0.25 was allowed and predicting no change gives 0.44. That supports a large change's direction, and not its size. The other quantities are unchecked. No measured shift was compared for In. Measured with Ti alone, in other stacks: about +0.25 V for 1 nm of its oxide (Maeng et al., Applied Physics Letters 96, 082905, 2010).", "limits": "There is no silicon channel, gate metal or fixed charge, and the layer was put at the interface by hand. The potentials have no explicit long-range electrostatics. PET-MAD's energies favour large dipoles more than r²SCAN's do, so it probably exaggerates differences between layers. The slab's free faces can set its gap. The melt's height is fixed by an assumed volume for each oxide, which the added thickness mostly repeats.", "note": "This is one small glass. Its step scatters from glass to glass by 0.6 to 1.2 V, depending on the layer, so only the mean of many is a prediction. A state's shares are as the DFT code divides it among the atoms, and another division would give other shares.", "zero_of_the_shifts": "The blank only adds HfO₂ to HfO₂, which should shift nothing, yet its vacuum step lies 0.26 ± 0.05 V from that of the stack with no layer, for an unknown cause. So the zero of these shifts is unsure by about that much, and those from the blank were mostly more negative than the measured ones. This layer's mean shift is negative from the blank and positive from the stack with no layer, so the calculation doesn't show which way it moves a threshold.", "threshold_shift_of_all_cells_V": {"mean": -0.048, "standard_error": 0.059, "cells": 126, "mean_from_the_stack_with_no_layer": 0.223}, "r2SCAN": {"vacuum_step_hafnia_less_silica_eV": -0.671, "slab_gap_eV": 2.876, "highest_filled_state_shares": {"Si": 0.0, "O": 0.96, "Hf": 0.04, "In": 0.0, "Ti": 0.0}, "lowest_empty_state_shares": {"Si": 0.0, "O": 0.24, "Hf": 0.03, "In": 0.02, "Ti": 0.71}, "threshold_shift_V": -1.351, "largest_force_left_eV_per_angstrom": 0.103, "dopants": {"In": {"effective_coordination_number": 4.31, "oxygen_bond_angstrom": 2.099, "share_of_its_oxygens_on_Si": 0.5, "share_of_its_oxygens_on_Hf": 0.56}, "Ti": {"effective_coordination_number": 4.53, "oxygen_bond_angstrom": 1.892, "share_of_its_oxygens_on_Si": 0.31, "share_of_its_oxygens_on_Hf": 0.69}}, "Si_O_Si_bridges": 39, "oxygens_on_one_Si": 18, "O_O_bonds": 0}, "structure_from_the_learned_potentials": {"cell_angstrom": [10.5, 10.5, 29.0], "elements": "Si O Si O Si O Si Si O O O Si O Si O O O Si O O O O Si O Si O O O O Si O O O O O O Si Si Si Si Si O O O O O Si O O O O O O O O O Si O O O Si Si O O O Si O Si O O Si Si O O Hf Hf O O Hf O Hf O O O O Hf Hf O Hf O Hf O O Hf O O O O O Hf O Hf O O O O Hf O O O O Hf O O Hf O O Hf Hf O O Hf O Hf Hf O Hf O O O Hf O O O Hf O O O O O O Hf Hf O In In Ti Ti O O Ti O Ti O In In O O O O O O O O O O", "tags": "0101000011111101111111011001100100101110100001111000001000010100110100101212211221211221122211122111212111112212111122111222121212212212221212221111111111111111111111", "positions_angstrom": [[3.743, 9.258, 7.275], [5.41, 3.18, 11.02], [0.996, 9.025, 6.434], [3.451, 1.572, 10.65], [5.669, 6.847, 7.442], [3.729, 0.395, 7.489], [1.188, 6.043, 6.114], [9.689, 3.949, 5.883], [5.624, 5.484, 12.302], [0.431, 6.159, 12.634], [1.444, 0.946, 12.29], [7.908, 0.45, 9.861], [1.376, 7.592, 10.427], [4.188, 6.234, 12.214], [6.398, 7.084, 8.867], [7.221, 4.962, 10.351], [4.19, 0.601, 14.089], [6.466, 4.247, 11.6], [0.078, 4.593, 9.964], [9.22, 9.912, 9.623], [6.793, 1.074, 13.297], [3.098, 9.532, 11.192], [3.985, 4.706, 6.236], [9.336, 1.386, 13.609], [2.321, 0.517, 11.013], [5.349, 4.508, 5.31], [6.988, 3.467, 7.144], [8.324, 1.47, 11.057], [6.893, 9.854, 10.514], [10.188, 5.199, 8.549], [9.614, 4.097, 7.51], [9.519, 7.057, 15.446], [8.946, 6.193, 8.833], [3.477, 3.138, 6.474], [3.893, 6.995, 10.759], [4.702, 2.614, 8.556], [7.409, 8.79, 11.659], [7.281, 3.626, 16.657], [4.128, 2.929, 10.044], [4.295, 1.884, 7.172], [8.064, 1.857, 12.631], [2.595, 9.152, 6.126], [4.532, 5.652, 7.486], [8.241, 4.316, 5.178], [0.747, 9.041, 8.045], [3.098, 4.122, 9.918], [0.018, 8.288, 15.851], [8.073, 7.405, 10.906], [9.831, 9.607, 15.11], [8.18, 1.117, 6.14], [0.695, 7.567, 5.767], [9.844, 1.242, 8.149], [0.072, 10.287, 5.946], [0.232, 5.026, 5.297], [1.277, 0.337, 9.788], [2.716, 5.594, 5.711], [6.854, 4.629, 5.992], [5.634, 1.477, 6.359], [7.288, 1.22, 8.55], [8.816, 9.149, 12.374], [9.772, 1.103, 6.498], [0.072, 10.366, 8.855], [5.046, 8.304, 6.939], [3.22, 8.6, 8.668], [7.562, 3.451, 12.536], [7.609, 6.375, 9.697], [6.85, 6.189, 6.502], [2.898, 8.188, 10.21], [0.929, 5.877, 7.726], [10.278, 2.436, 5.699], [9.129, 5.778, 16.402], [7.044, 1.832, 7.054], [6.828, 5.631, 19.407], [3.021, 3.198, 21.81], [10.279, 7.79, 11.747], [1.772, 6.69, 23.396], [5.875, 4.945, 23.82], [5.063, 0.956, 16.473], [3.522, 10.188, 19.578], [0.626, 4.941, 23.822], [1.773, 3.192, 23.396], [4.22, 1.483, 20.072], [8.27, 3.192, 21.81], [7.178, 1.767, 19.737], [9.025, 6.481, 17.832], [9.684, 8.44, 22.292], [7.022, 3.193, 23.396], [2.478, 6.646, 18.464], [10.421, 10.01, 18.904], [0.628, 8.441, 23.816], [4.435, 8.444, 22.292], [5.55, 10.194, 22.006], [4.211, 5.138, 20.083], [3.819, 4.006, 15.979], [3.684, 7.304, 13.329], [0.628, 1.443, 23.819], [8.269, 6.696, 21.809], [9.64, 1.19, 20.107], [2.909, 4.001, 17.827], [5.31, 6.856, 19.476], [3.069, 4.946, 23.768], [8.428, 6.711, 19.667], [0.298, 6.689, 22.006], [8.522, 10.384, 18.025], [4.227, 8.434, 20.228], [3.265, 9.74, 17.519], [7.498, 10.234, 19.785], [5.121, 7.695, 17.636], [0.3, 3.193, 22.006], [3.019, 10.192, 21.808], [1.665, 0.09, 14.871], [9.685, 4.941, 22.293], [0.613, 3.542, 18.888], [1.646, 0.089, 19.43], [0.945, 3.175, 16.92], [4.288, 8.978, 15.508], [8.32, 1.446, 23.768], [1.771, 10.191, 23.393], [8.709, 0.556, 16.063], [10.297, 1.53, 16.795], [6.163, 8.406, 12.557], [9.685, 1.443, 22.292], [5.877, 1.443, 23.821], [7.021, 6.693, 23.395], [9.03, 3.085, 19.656], [3.07, 8.443, 23.766], [2.351, 4.932, 19.399], [3.069, 1.444, 23.761], [9.539, 8.632, 20.074], [8.316, 4.944, 23.764], [4.435, 4.944, 22.293], [9.465, 4.996, 20.238], [8.32, 8.443, 23.768], [8.269, 10.194, 21.81], [3.189, 7.611, 16.828], [5.549, 3.193, 22.007], [3.02, 6.693, 21.809], [5.878, 8.446, 23.819], [8.259, 3.392, 17.909], [0.296, 10.192, 22.006], [7.432, 2.22, 15.768], [4.437, 1.443, 22.29], [7.023, 10.193, 23.397], [5.548, 6.695, 22.005], [5.507, 2.069, 18.584], [1.901, 5.978, 14.19], [0.404, 0.08, 13.554], [3.161, 0.38, 15.847], [3.73, 5.986, 15.816], [5.706, 10.285, 18.672], [5.69, 1.58, 14.688], [7.72, 5.02, 15.95], [5.55, 9.538, 16.881], [5.715, 3.649, 17.213], [4.505, 9.183, 13.375], [1.686, 5.119, 10.965], [7.016, 9.819, 15.937], [10.28, 4.667, 16.326], [0.818, 8.956, 12.867], [6.932, 8.216, 19.801], [1.517, 7.667, 15.463], [5.043, 3.208, 14.584], [3.024, 5.102, 12.528], [1.99, 4.119, 15.168], [0.284, 8.787, 17.364], [2.715, 2.035, 16.384]]}, "structure_after_r2SCAN": {"cell_angstrom": [10.5, 10.5, 29.0], "elements": "Si O Si O Si O Si Si O O O Si O Si O O O Si O O O O Si O Si O O O O Si O O O O O O Si Si Si Si Si O O O O O Si O O O O O O O O O Si O O O Si Si O O O Si O Si O O Si Si O O Hf Hf O O Hf O Hf O O O O Hf Hf O Hf O Hf O O Hf O O O O O Hf O Hf O O O O Hf O O O O Hf O O Hf O O Hf Hf O O Hf O Hf Hf O Hf O O O Hf O O O Hf O O O O O O Hf Hf O In In Ti Ti O O Ti O Ti O In In O O O O O O O O O O", "tags": "0101000011111101111111011001100100101110100001111000001000010100110100101212211221211221122211122111212111112212111122111222121212212212221212221111111111111111111111", "positions_angstrom": [[3.743, 9.258, 7.275], [5.335, 3.306, 11.009], [0.996, 9.025, 6.434], [3.453, 1.638, 10.647], [5.669, 6.847, 7.442], [3.729, 0.395, 7.489], [1.188, 6.043, 6.114], [9.689, 3.949, 5.883], [5.556, 5.631, 12.283], [0.309, 6.32, 12.552], [1.302, 1.109, 12.137], [7.914, 0.49, 9.867], [1.335, 7.676, 10.395], [4.119, 6.388, 12.217], [6.398, 7.084, 8.867], [7.196, 5.017, 10.356], [3.968, 0.86, 13.807], [6.37, 4.382, 11.595], [0.082, 4.589, 9.956], [9.272, 9.962, 9.694], [6.653, 1.191, 13.178], [3.042, 9.626, 11.177], [3.985, 4.706, 6.236], [9.177, 1.601, 13.583], [2.281, 0.622, 10.965], [5.349, 4.508, 5.31], [6.988, 3.467, 7.144], [8.277, 1.562, 11.03], [6.87, 9.899, 10.451], [10.188, 5.199, 8.549], [9.614, 4.097, 7.51], [9.373, 7.363, 15.212], [8.946, 6.193, 8.833], [3.477, 3.138, 6.474], [3.856, 7.083, 10.732], [4.702, 2.614, 8.556], [7.317, 8.85, 11.634], [7.063, 3.989, 16.361], [4.088, 2.997, 10.015], [4.295, 1.884, 7.172], [7.928, 2.0, 12.57], [2.595, 9.152, 6.126], [4.532, 5.652, 7.486], [8.241, 4.316, 5.178], [0.747, 9.041, 8.045], [3.041, 4.172, 9.859], [-0.193, 8.612, 15.72], [8.025, 7.476, 10.882], [9.63, 9.903, 14.938], [8.18, 1.117, 6.14], [0.695, 7.567, 5.767], [9.844, 1.242, 8.149], [0.072, 10.287, 5.946], [0.232, 5.026, 5.297], [1.344, 0.397, 9.667], [2.716, 5.594, 5.711], [6.854, 4.629, 5.992], [5.634, 1.477, 6.359], [7.288, 1.22, 8.55], [8.694, 9.245, 12.363], [9.772, 1.103, 6.498], [0.089, 10.385, 8.842], [5.046, 8.304, 6.939], [3.22, 8.6, 8.668], [7.451, 3.583, 12.529], [7.612, 6.407, 9.696], [6.85, 6.189, 6.502], [2.851, 8.264, 10.206], [0.929, 5.877, 7.726], [10.278, 2.436, 5.699], [8.893, 6.105, 16.15], [7.044, 1.832, 7.054], [6.65, 6.18, 19.265], [2.755, 3.844, 21.551], [10.182, 7.935, 11.668], [1.506, 7.336, 23.138], [5.609, 5.59, 23.562], [4.858, 1.293, 16.156], [3.262, 10.774, 19.342], [0.36, 5.587, 23.564], [1.507, 3.838, 23.138], [3.929, 2.092, 19.838], [8.004, 3.838, 21.552], [6.928, 2.318, 19.578], [8.697, 6.87, 17.542], [9.418, 9.086, 22.034], [6.756, 3.839, 23.138], [2.142, 6.938, 18.245], [10.177, 10.698, 18.531], [0.362, 9.087, 23.558], [4.169, 9.09, 22.033], [5.283, 10.84, 21.748], [3.988, 5.686, 19.876], [3.591, 4.288, 15.805], [3.577, 7.501, 13.268], [0.361, 2.089, 23.561], [8.003, 7.341, 21.551], [9.404, 1.823, 19.845], [2.741, 4.264, 17.691], [5.117, 7.382, 19.365], [2.802, 5.592, 23.51], [8.241, 7.314, 19.387], [0.032, 7.335, 21.748], [8.207, 10.932, 17.776], [3.966, 9.019, 19.968], [3.038, 10.113, 17.309], [7.28, 10.767, 19.559], [4.883, 8.095, 17.482], [0.034, 3.839, 21.748], [2.753, 10.838, 21.55], [1.468, 0.346, 14.721], [9.419, 5.586, 22.035], [0.365, 4.011, 18.677], [1.42, 0.759, 19.057], [0.721, 3.499, 16.761], [4.113, 9.315, 15.346], [8.053, 2.092, 23.509], [1.505, 10.837, 23.135], [8.471, 0.912, 15.778], [10.113, 1.765, 16.717], [6.028, 8.495, 12.475], [9.419, 2.089, 22.034], [5.611, 2.088, 23.563], [6.755, 7.339, 23.137], [8.735, 3.686, 19.437], [2.803, 9.089, 23.508], [2.134, 5.237, 19.227], [2.803, 2.09, 23.503], [9.236, 9.338, 19.788], [8.05, 5.59, 23.506], [4.169, 5.59, 22.034], [9.272, 5.614, 19.974], [8.054, 9.089, 23.51], [8.003, 10.84, 21.552], [2.952, 7.939, 16.719], [5.282, 3.839, 21.749], [2.754, 7.339, 21.551], [5.612, 9.091, 23.561], [8.005, 3.808, 17.645], [0.03, 10.838, 21.748], [7.208, 2.578, 15.504], [4.171, 2.089, 22.032], [6.757, 10.839, 23.139], [5.282, 7.341, 21.747], [5.293, 2.607, 18.419], [1.733, 6.291, 14.115], [0.249, 0.263, 13.416], [2.985, 0.691, 15.658], [3.475, 6.285, 15.715], [5.424, 10.852, 18.437], [5.424, 1.875, 14.418], [7.503, 5.365, 15.623], [5.355, 9.891, 16.718], [5.5, 4.037, 16.922], [4.395, 9.396, 13.246], [1.667, 5.219, 10.934], [6.831, 10.125, 15.774], [10.016, 4.956, 16.142], [0.71, 9.131, 12.756], [6.694, 8.781, 19.542], [1.321, 8.02, 15.349], [4.771, 3.504, 14.339], [2.945, 5.27, 12.523], [1.737, 4.417, 15.048], [0.006, 9.184, 17.217], [2.508, 2.35, 16.179]]}, "run_times": ["melt and quench of 2 cells with the learned potential PET-MAD, 64 runs (166 atoms): 2,006 to 6,057 s each on 4 vCPUs (AMD EPYC, Intel Xeon).", "r²SCAN relaxation, 127 runs (166 atoms): 87 to 971 s each on 16 vCPUs (AMD EPYC, Intel Xeon).", "HSE06 single point, 4 runs (166 atoms): 554 to 1,938 s each on 16 vCPUs (AMD EPYC, Intel Xeon)."]}